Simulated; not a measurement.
{"formula": "CsRb(IO3)2", "space_group": "Pm", "property": "electric field gradients and quadrupole couplings", "method": {"name": "r²SCAN", "program": "dft", "known_error": "In our tests on 74 crystals, 83 quadrupole couplings of various elements lay typically 10% from the measured ones, and within 25% four times in five, though small ones can be far off."}, "notes": ["The gradients are for atoms at rest. Vzz is the tensor's principal value of largest size. A coupling is the size of eQVzz/h, for the isotope's tabulated quadrupole moment Q (Stone, IAEA, INDC(NDS)-0833, 2021). A site's number counts its element's sites in the structure's order.", "Spin–orbit coupling is left out, which can move the gradients at and beside I. In our tests it moved some heavy elements' by next to nothing, and Bi's in Bi₂Se₃ by over half.", "The remaining notes are on the crystal's structure and ground state.", "The gap in r²SCAN is typically 20 to 30% too narrow, by our tests."], "values": {"sites": {"Cs": {"Vzz_1e21_V_per_m2": 2.7, "asymmetry": 0.37, "isotope": "133Cs", "quadrupole_coupling_size_MHz": 0.224, "highest_NQR_line_MHz": 0.047}, "Rb": {"Vzz_1e21_V_per_m2": 1.59, "asymmetry": 0.67, "isotope": "87Rb", "quadrupole_coupling_size_MHz": 5.12, "highest_NQR_line_MHz": 2.75}, "I1": {"Vzz_1e21_V_per_m2": -53.0, "asymmetry": 0.01, "Vzz_axis": "at 62° to its shortest bond (to O)", "isotope": "127I", "quadrupole_coupling_size_MHz": 882, "highest_NQR_line_MHz": 265}, "I2": {"Vzz_1e21_V_per_m2": -52.4, "asymmetry": 0.01, "Vzz_axis": "at 62° to its shortest bond (to O)", "isotope": "127I", "quadrupole_coupling_size_MHz": 871, "highest_NQR_line_MHz": 261}, "O1": {"Vzz_1e21_V_per_m2": 14.3, "asymmetry": 0.09, "isotope": "17O", "quadrupole_coupling_size_MHz": 8.85, "highest_NQR_line_MHz": 2.65}, "O2": {"Vzz_1e21_V_per_m2": 14.2, "asymmetry": 0.06, "isotope": "17O", "quadrupole_coupling_size_MHz": 8.77, "highest_NQR_line_MHz": 2.63}, "O3": {"Vzz_1e21_V_per_m2": 14.2, "asymmetry": 0.07, "isotope": "17O", "quadrupole_coupling_size_MHz": 8.82, "highest_NQR_line_MHz": 2.64}, "O4": {"Vzz_1e21_V_per_m2": 14.3, "asymmetry": 0.07, "isotope": "17O", "quadrupole_coupling_size_MHz": 8.83, "highest_NQR_line_MHz": 2.65}}}, "structure": {"cell": {"a": 4.601, "b": 6.536, "c": 6.546, "beta": 90.66}, "sites": [["Cs", "1a", 0, 0, 0], ["Rb", "1b", 0.01, 0.5, 0.4919], ["I", "1a", 0.4836, 0, 0.4845], ["I", "1b", 0.5243, 0.5, 0.9802], ["O", "1a", 0.0921, 0, 0.5153], ["O", "1b", 0.9154, 0.5, 0.0204], ["O", "2c", 0.4899, 0.2889, 0.8019], ["O", "2c", 0.518, 0.2143, 0.3098]], "relaxed_in": "r²SCAN", "starting_structure": "a calculated one from the Open Quantum Materials Database"}, "ground_state": {"method": "r²SCAN", "program": "dft", "energy_above_hull_meV_per_atom": 3, "magnetic_order": "none"}, "notes_on_the_results": {"notes": ["By Löwdin's projections, I1's p orbital along the axis of Vzz holds 1.18 electrons, and the two across it 0.84 each on average; I2's p orbital along the axis of Vzz holds 1.18 electrons, and the two across it 0.84 each on average. These counts move charge from anions to cations, so they compare only between sites with like neighbours, and to about 0.03 electron. In our tests such counts followed large changes of a gradient, but not always those of about 10%."]}, "run_times": {"this_property": ["r²SCAN single point with electric field gradients (10 atoms, 200 k-points): 29 s on 4 vCPUs (Intel Xeon).", "r²SCAN single point (10 atoms, 200 k-points): 40 s on 4 vCPUs (Intel Xeon).", "Together these used 4.6 vCPU-minutes."]}}